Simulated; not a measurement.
{"formula": "YScGeSe", "space_group": "R3m", "property": "electric field gradients and quadrupole couplings", "method": {"name": "r²SCAN", "program": "dft", "known_error": "In our tests on 74 crystals, 83 quadrupole couplings of various elements lay typically 10% from the measured ones, and within 25% four times in five, though small ones can be far off."}, "notes": ["The gradients are for atoms at rest. Vzz is the tensor's principal value of largest size. A coupling is the size of eQVzz/h, for the isotope's tabulated quadrupole moment Q (Stone, IAEA, INDC(NDS)-0833, 2021)."], "caution": "Some of these results are doubtful; see the notes after them.", "structure": {"cell": {"a": 4.007, "c": 19.845}, "sites": [["Y", "3a", 0, 0, 0], ["Sc", "3a", 0, 0, 0.4903], ["Ge", "3a", 0, 0, 0.7505], ["Se", "3a", 0, 0, 0.2412]], "relaxed_in": "r²SCAN", "starting_structure": "a calculated one from the Alexandria database"}, "values": {"sites": {"Y": {"Vzz_1e21_V_per_m2": 0.67, "asymmetry": 0.0}, "Sc": {"Vzz_1e21_V_per_m2": 0.27, "asymmetry": 0.0, "Vzz_axis": "along c", "isotope": "45Sc", "quadrupole_coupling_size_MHz": 1.44, "highest_NQR_line_MHz": 0.309}, "Ge": {"Vzz_1e21_V_per_m2": -0.52, "asymmetry": 0.0, "isotope": "73Ge", "quadrupole_coupling_size_MHz": 2.48, "highest_NQR_line_MHz": 0.413}, "Se": {"Vzz_1e21_V_per_m2": -1.73, "asymmetry": 0.0}}}, "ground_state": {"method": "r²SCAN", "program": "dft", "energy_above_hull_meV_per_atom": 23, "magnetic_order": "none"}, "notes_on_the_results": {"notes": ["At Y, Ge and Se, a coarser mesh of k-points may change the gradient by up to a quarter, or by 0.04 × 10²¹ V/m² where it is small."]}, "run_times": {"this_property": ["r²SCAN single point with electric field gradients (4 atoms, 10,976 k-points): 25 s on 16 vCPUs (AMD EPYC).", "r²SCAN single point with electric field gradients (4 atoms, 4,000 k-points): 30 s on 4 vCPUs (AMD EPYC).", "Together these used 8.7 vCPU-minutes."]}}